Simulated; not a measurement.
{"material": "amorphous Ho₂Ti₂O₇ on 4H-SiC", "family": "amorphous insulators on GaN and silicon carbide", "design": {"channel": "4H-SiC", "host": "Ti", "guest": "Ho", "share": 0.5, "nitrogen": 0}, "what": "one periodic stack of amorphous Ho₂Ti₂O₇ and 4H-SiC(0001), with two interfaces", "formula": "Ho18Ti18C120H24O75Si120", "method": "Quenched from the melt with the learned potential PET-MAD, and partly relaxed in r²SCAN (our DFT code) with the channel's inner planes held. The barriers use this stack's line-up, HSE06 edges for the channel, and dielectric-dependent PBE0 edges for the vibrating glass. The channel is two mirrored halves, whose backs are capped with hydrogen and face each other across a gap.", "check_against_measurements": {"summary": "Barriers for holes were compared with 18 photoemission values from three groups, mostly of simple oxides on GaN. A change of insulator within one group's values was 0.63 eV off, against 1.03 eV for predicting no change, but among the metal oxides alone it was hardly better than predicting no change. Barriers for electrons failed the same check (1.6 eV off, no better than no change), and oxynitrides, the interface's own dipole and the other properties are unchecked.", "properties": {"barrier for holes": {"bar": "missed, with an error in a change of 0.63 eV, where 0.5 was allowed and predicting no change gives 1.03", "least_change_taken_as_resolved": "0.65 eV"}}, "failed": {"barrier for electrons": "an error in a change of 1.63 eV, against a bar of 0.50 and 1.60 for predicting no change"}}, "known_limit": "Against 12 measured cases on GaN and SiC, ten of this method's conduction edges were within about 0.8 eV, as often high as low. MgO's was about 3 eV too low, and that of an oxide of Al and Ti 1.5 eV too high. So a change in the barrier for electrons between insulators was no better than predicting none. Where our DFT code holds a lanthanide's 4f shell in the core, it uses pslibrary's PAW files with an added f projector. That projector was set by agreement with VASP, so a repeat in VASP isn't wholly independent.", "caveats": ["The learned potential treated Ho as Y. DFT has Ho with its 4f shell in the core, so the edges leave out any 4f levels.", "By our own rule, a cell is partly crystallised if its cations' strongest Bragg peak is over half a perfect crystal's. Glassy ones have 0.15 to 0.4 of it, and some lie between.", "The hybrid's gaps of these glasses can miss those of real films by about 2 eV either way. Silica's is 9.9 eV against a measured 8.9 (Afanas'ev and Stesmans, 2000), and MgO's barriers on GaN are 2.3 eV for holes and 0.1 for electrons, against a measured 1.2 and 2.8 (Supardan and colleagues, 2019)."], "quench_ps": 14.4, "partly_crystallised": false, "strongest_bragg_peak_of_the_cations": 0.358, "barriers_ev": {"electrons": -0.124, "holes": 2.194}, "r2scan_gap_at_one_k_point_ev": 1.148, "largest_force_left_ev_angstrom": 0.049, "structure_from_learned_potential": {"lattice_angstrom": [[9.228, 5.328, 0.0], [-9.228, 5.328, 0.0], [0.0, 0.0, 44.539]], "sites_fractional": [["Si", 0.9997, 0.5015, 0.6173], ["Si", 0.1617, 0.8345, 0.6155], ["Si", 0.9953, 0.9951, 0.6163], ["Si", 0.1634, 0.3306, 0.6155], ["Si", 0.3346, 0.6691, 0.616], ["Si", 0.3333, 0.1691, 0.6149], ["Si", 0.4967, 0.4992, 0.6127], ["Si", 0.6634, 0.8302, 0.6137], ["Si", 0.4993, 0.0022, 0.6165], ["Si", 0.6678, 0.339, 0.6162], ["Si", 0.8306, 0.6646, 0.6137], ["Si", 0.8304, 0.167, 0.6166], ["C", 0.1674, 0.6685, 0.6024], ["C", 0.3314, 0.0008, 0.6019], ["C", 0.1632, 0.164, 0.6018], ["C", 0.3293, 0.5, 0.601], ["C", 0.4986, 0.8346, 0.6013], ["C", 0.4999, 0.3344, 0.6006], ["C", 0.6637, 0.6647, 0.6], ["C", 0.8312, 0.9991, 0.6017], ["C", 0.6653, 0.1698, 0.602], ["C", 0.8342, 0.4999, 0.601], ["C", 0.9966, 0.8325, 0.6006], ["C", 0.9989, 0.3338, 0.6024], ["Si", 0.1668, 0.6669, 0.5594], ["Si", 0.3331, 0.0001, 0.5592], ["Si", 0.1656, 0.1658, 0.5591], ["Si", 0.3321, 0.5001, 0.5586], ["Si", 0.4994, 0.8338, 0.5588], ["Si", 0.5003, 0.3333, 0.5585], ["Si", 0.6663, 0.6663, 0.558], ["Si", 0.8332, 0.0001, 0.5591], ["Si", 0.6665, 0.1674, 0.5594], ["Si", 0.8337, 0.4995, 0.5589], ["Si", 0.9996, 0.8334, 0.5586], ["Si", 0.9996, 0.3335, 0.5595], ["C", 0.1667, 0.5, 0.5447], ["C", 0.3333, 0.8333, 0.5447], ["C", 0.1667, 1.0, 0.5447], ["C", 0.3333, 0.3333, 0.5447], ["C", 0.5, 0.6667, 0.5447], ["C", 0.5, 0.1667, 0.5447], ["C", 0.6667, 0.5, 0.5447], ["C", 0.8333, 0.8333, 0.5447], ["C", 0.6667, 1.0, 0.5447], ["C", 0.8333, 0.3333, 0.5447], ["C", 0.0, 0.6667, 0.5447], ["C", 0.0, 0.1667, 0.5447], ["Si", 0.1667, 0.5, 0.5022], ["Si", 0.3333, 0.8333, 0.5022], ["Si", 0.1667, 1.0, 0.5022], ["Si", 0.3333, 0.3333, 0.5022], ["Si", 0.5, 0.6667, 0.5022], ["Si", 0.5, 0.1667, 0.5022], ["Si", 0.6667, 0.5, 0.5022], ["Si", 0.8333, 0.8333, 0.5022], ["Si", 0.6667, 1.0, 0.5022], ["Si", 0.8333, 0.3333, 0.5022], ["Si", 0.0, 0.6667, 0.5022], ["Si", 0.0, 0.1667, 0.5022], ["C", 0.1667, 0.6667, 0.4881], ["C", 0.3333, 0.0, 0.4881], ["C", 0.1667, 0.1667, 0.4881], ["C", 0.3333, 0.5, 0.4881], ["C", 0.5, 0.8333, 0.4881], ["C", 0.5, 0.3333, 0.4881], ["C", 0.6667, 0.6667, 0.4881], ["C", 0.8333, 0.0, 0.4881], ["C", 0.6667, 0.1667, 0.4881], ["C", 0.8333, 0.5, 0.4881], ["C", 0.0, 0.8333, 0.4881], ["C", 0.0, 0.3333, 0.4881], ["Si", 0.1667, 0.6667, 0.4457], ["Si", 0.3333, 0.0, 0.4457], ["Si", 0.1667, 0.1667, 0.4457], ["Si", 0.3333, 0.5, 0.4457], ["Si", 0.5, 0.8333, 0.4457], ["Si", 0.5, 0.3333, 0.4457], ["Si", 0.6667, 0.6667, 0.4457], ["Si", 0.8333, 0.0, 0.4457], ["Si", 0.6667, 0.1667, 0.4457], ["Si", 0.8333, 0.5, 0.4457], ["Si", 0.0, 0.8333, 0.4457], ["Si", 0.0, 0.3333, 0.4457], ["C", 1.0, 0.5, 0.4317], ["C", 0.1667, 0.8333, 0.4317], ["C", 0.0, 0.0, 0.4317], ["C", 0.1667, 0.3333, 0.4317], ["C", 0.3333, 0.6667, 0.4317], ["C", 0.3333, 0.1667, 0.4317], ["C", 0.5, 0.5, 0.4317], ["C", 0.6667, 0.8333, 0.4317], ["C", 0.5, 1.0, 0.4317], ["C", 0.6667, 0.3333, 0.4317], ["C", 0.8333, 0.6667, 0.4317], ["C", 0.8333, 0.1667, 0.4317], ["Si", 1.0, 0.5, 0.3892], ["Si", 0.1667, 0.8333, 0.3892], ["Si", 0.0, 0.0, 0.3892], ["Si", 0.1667, 0.3333, 0.3892], ["Si", 0.3333, 0.6667, 0.3892], ["Si", 0.3333, 0.1667, 0.3892], ["Si", 0.5, 0.5, 0.3892], ["Si", 0.6667, 0.8333, 0.3892], ["Si", 0.5, 1.0, 0.3892], ["Si", 0.6667, 0.3333, 0.3892], ["Si", 0.8333, 0.6667, 0.3892], ["Si", 0.8333, 0.1667, 0.3892], ["C", 0.1667, 0.6667, 0.375], ["C", 0.3333, 0.0, 0.375], ["C", 0.1667, 0.1667, 0.375], ["C", 0.3333, 0.5, 0.375], ["C", 0.5, 0.8333, 0.375], ["C", 0.5, 0.3333, 0.375], ["C", 0.6667, 0.6667, 0.375], ["C", 0.8333, 0.0, 0.375], ["C", 0.6667, 0.1667, 0.375], ["C", 0.8333, 0.5, 0.375], ["C", 0.0, 0.8333, 0.375], ["C", 0.0, 0.3333, 0.375], ["H", 0.1667, 0.6667, 0.351], ["H", 0.3333, 0.0, 0.351], ["H", 0.1667, 0.1667, 0.351], ["H", 0.3333, 0.5, 0.351], ["H", 0.5, 0.8333, 0.351], ["H", 0.5, 0.3333, 0.351], ["H", 0.6667, 0.6667, 0.351], ["H", 0.8333, 0.0, 0.351], ["H", 0.6667, 0.1667, 0.351], ["H", 0.8333, 0.5, 0.351], ["H", 0.0, 0.8333, 0.351], ["H", 0.0, 0.3333, 0.351], ["Si", 0.998, 0.5025, 0.9992], ["Si", 0.1644, 0.8351, 0.0], ["Si", 0.0053, 0.0065, 0.001], ["Si", 0.1633, 0.3373, 0.0006], ["Si", 0.3301, 0.6671, 0.0003], ["Si", 0.3342, 0.1775, 0.9999], ["Si", 0.4988, 0.5067, 0.0001], ["Si", 0.6676, 0.8366, 0.9997], ["Si", 0.5006, 0.0053, 0.0002], ["Si", 0.6671, 0.3386, 0.9986], ["Si", 0.8339, 0.6715, 0.9979], ["Si", 0.8301, 0.1725, 0.998], ["C", 0.1658, 0.6692, 0.0142], ["C", 0.3327, 0.0059, 0.0132], ["C", 0.1681, 0.1734, 0.0148], ["C", 0.3307, 0.5024, 0.0145], ["C", 0.499, 0.836, 0.0134], ["C", 0.5018, 0.3396, 0.0137], ["C", 0.6675, 0.671, 0.0138], ["C", 0.8344, 0.0056, 0.0128], ["C", 0.6656, 0.1712, 0.0138], ["C", 0.8321, 0.504, 0.0132], ["C", 0.9995, 0.8367, 0.0141], ["C", 0.9966, 0.3351, 0.0138], ["Si", 0.1663, 0.6669, 0.0564], ["Si", 0.3332, 0.0012, 0.0561], ["Si", 0.1671, 0.1679, 0.0569], ["Si", 0.3327, 0.5003, 0.0567], ["Si", 0.4997, 0.8336, 0.0563], ["Si", 0.5008, 0.3344, 0.0562], ["Si", 0.6672, 0.6674, 0.0561], ["Si", 0.8335, 0.0012, 0.056], ["Si", 0.6668, 0.1679, 0.0562], ["Si", 0.8329, 0.5007, 0.0558], ["Si", 0.9996, 0.8333, 0.0564], ["Si", 0.999, 0.3334, 0.0562], ["C", 0.1667, 0.5, 0.0705], ["C", 0.3333, 0.8333, 0.0705], ["C", 0.1667, 1.0, 0.0705], ["C", 0.3333, 0.3333, 0.0705], ["C", 0.5, 0.6667, 0.0705], ["C", 0.5, 0.1667, 0.0705], ["C", 0.6667, 0.5, 0.0705], ["C", 0.8333, 0.8333, 0.0705], ["C", 0.6667, 1.0, 0.0705], ["C", 0.8333, 0.3333, 0.0705], ["C", 0.0, 0.6667, 0.0705], ["C", 0.0, 0.1667, 0.0705], ["Si", 0.1667, 0.5, 0.1131], ["Si", 0.3333, 0.8333, 0.1131], ["Si", 0.1667, 1.0, 0.1131], ["Si", 0.3333, 0.3333, 0.1131], ["Si", 0.5, 0.6667, 0.1131], ["Si", 0.5, 0.1667, 0.1131], ["Si", 0.6667, 0.5, 0.1131], ["Si", 0.8333, 0.8333, 0.1131], ["Si", 0.6667, 1.0, 0.1131], ["Si", 0.8333, 0.3333, 0.1131], ["Si", 0.0, 0.6667, 0.1131], ["Si", 0.0, 0.1667, 0.1131], ["C", 0.1667, 0.6667, 0.1272], ["C", 0.3333, 0.0, 0.1272], ["C", 0.1667, 0.1667, 0.1272], ["C", 0.3333, 0.5, 0.1272], ["C", 0.5, 0.8333, 0.1272], ["C", 0.5, 0.3333, 0.1272], ["C", 0.6667, 0.6667, 0.1272], ["C", 0.8333, 0.0, 0.1272], ["C", 0.6667, 0.1667, 0.1272], ["C", 0.8333, 0.5, 0.1272], ["C", 0.0, 0.8333, 0.1272], ["C", 0.0, 0.3333, 0.1272], ["Si", 0.1667, 0.6667, 0.1696], ["Si", 0.3333, 0.0, 0.1696], ["Si", 0.1667, 0.1667, 0.1696], ["Si", 0.3333, 0.5, 0.1696], ["Si", 0.5, 0.8333, 0.1696], ["Si", 0.5, 0.3333, 0.1696], ["Si", 0.6667, 0.6667, 0.1696], ["Si", 0.8333, 0.0, 0.1696], ["Si", 0.6667, 0.1667, 0.1696], ["Si", 0.8333, 0.5, 0.1696], ["Si", 0.0, 0.8333, 0.1696], ["Si", 0.0, 0.3333, 0.1696], ["C", 1.0, 0.5, 0.1836], ["C", 0.1667, 0.8333, 0.1836], ["C", 0.0, 0.0, 0.1836], ["C", 0.1667, 0.3333, 0.1836], ["C", 0.3333, 0.6667, 0.1836], ["C", 0.3333, 0.1667, 0.1836], ["C", 0.5, 0.5, 0.1836], ["C", 0.6667, 0.8333, 0.1836], ["C", 0.5, 1.0, 0.1836], ["C", 0.6667, 0.3333, 0.1836], ["C", 0.8333, 0.6667, 0.1836], ["C", 0.8333, 0.1667, 0.1836], ["Si", 1.0, 0.5, 0.2261], ["Si", 0.1667, 0.8333, 0.2261], ["Si", 0.0, 0.0, 0.2261], ["Si", 0.1667, 0.3333, 0.2261], ["Si", 0.3333, 0.6667, 0.2261], ["Si", 0.3333, 0.1667, 0.2261], ["Si", 0.5, 0.5, 0.2261], ["Si", 0.6667, 0.8333, 0.2261], ["Si", 0.5, 1.0, 0.2261], ["Si", 0.6667, 0.3333, 0.2261], ["Si", 0.8333, 0.6667, 0.2261], ["Si", 0.8333, 0.1667, 0.2261], ["C", 0.1667, 0.6667, 0.2403], ["C", 0.3333, 0.0, 0.2403], ["C", 0.1667, 0.1667, 0.2403], ["C", 0.3333, 0.5, 0.2403], ["C", 0.5, 0.8333, 0.2403], ["C", 0.5, 0.3333, 0.2403], ["C", 0.6667, 0.6667, 0.2403], ["C", 0.8333, 0.0, 0.2403], ["C", 0.6667, 0.1667, 0.2403], ["C", 0.8333, 0.5, 0.2403], ["C", 0.0, 0.8333, 0.2403], ["C", 0.0, 0.3333, 0.2403], ["H", 0.1667, 0.6667, 0.2643], ["H", 0.3333, 0.0, 0.2643], ["H", 0.1667, 0.1667, 0.2643], ["H", 0.3333, 0.5, 0.2643], ["H", 0.5, 0.8333, 0.2643], ["H", 0.5, 0.3333, 0.2643], ["H", 0.6667, 0.6667, 0.2643], ["H", 0.8333, 0.0, 0.2643], ["H", 0.6667, 0.1667, 0.2643], ["H", 0.8333, 0.5, 0.2643], ["H", 0.0, 0.8333, 0.2643], ["H", 0.0, 0.3333, 0.2643], ["O", 0.1932, 0.2785, 0.7437], ["O", 0.8275, 0.1593, 0.6526], ["Ho", 0.9654, 0.1159, 0.7485], ["Ho", 0.5155, 0.1592, 0.6857], ["O", 0.5112, 0.4405, 0.7549], ["Ho", 0.0323, 0.1144, 0.8223], ["O", 0.5841, 0.3595, 0.818], ["Ti", 0.8164, 0.3448, 0.7442], ["O", 0.7738, 0.0911, 0.7262], ["O", 0.6591, 0.5455, 0.8873], ["O", 0.9979, 0.3816, 0.7382], ["Ti", 0.504, 0.6643, 0.6775], ["O", 0.0396, 0.6501, 0.8727], ["O", 0.0057, 0.5122, 0.6536], ["O", 0.5064, 0.8294, 0.8581], ["O", 0.9795, 0.1105, 0.9137], ["O", 0.6502, 0.8084, 0.6506], ["O", 0.3616, 0.5092, 0.7017], ["O", 0.817, 0.6556, 0.65], ["Ti", 0.6741, 0.9964, 0.8681], ["O", 0.8505, 0.6577, 0.8137], ["O", 0.9691, 0.7967, 0.9091], ["O", 0.7328, 0.8327, 0.8823], ["O", 0.3826, 0.8948, 0.7805], ["O", 0.8141, 0.1822, 0.9614], ["Ho", 0.1606, 0.6807, 0.6831], ["O", 0.5377, 0.2054, 0.912], ["Ho", 0.6349, 0.3163, 0.8673], ["Ho", 0.3292, 0.015, 0.936], ["Ti", 0.9209, 0.7739, 0.7781], ["O", 0.6191, 0.1166, 0.8428], ["O", 0.3321, 0.1924, 0.9628], ["O", 0.4803, 0.4968, 0.6504], ["Ho", 0.0403, 0.6552, 0.9283], ["O", 0.999, 0.5037, 0.9633], ["O", 0.0893, 0.8068, 0.7638], ["O", 0.1457, 0.8343, 0.652], ["Ti", 0.7703, 0.5306, 0.6826], ["Ti", 0.5893, 0.6205, 0.7382], ["O", 0.3285, 0.1035, 0.762], ["O", 0.7276, 0.3597, 0.7098], ["O", 0.1793, 0.3246, 0.6528], ["Ti", 0.2722, 0.889, 0.7454], ["O", 0.2751, 0.1935, 0.8176], ["Ho", 0.4356, 0.7131, 0.8106], ["Ho", 0.508, 0.3906, 0.9289], ["O", 0.842, 0.685, 0.9616], ["O", 0.2868, 0.3536, 0.9163], ["Ho", 0.8535, 0.8733, 0.9326], ["Ti", 0.3391, 0.3867, 0.8298], ["Ho", 0.2352, 0.505, 0.7494], ["Ti", 0.2561, 0.118, 0.8656], ["Ti", 0.3553, 0.2657, 0.7447], ["O", 0.6567, 0.9575, 0.7956], ["Ti", 0.7678, 0.4531, 0.8039], ["Ti", 0.334, 0.3465, 0.6738], ["Ho", 0.796, 0.9922, 0.6822], ["O", 0.641, 0.582, 0.698], ["Ti", 0.1347, 0.1767, 0.9337], ["O", 0.4564, 0.0073, 0.7233], ["Ho", 0.0472, 0.4498, 0.861], ["O", 0.0259, 0.0221, 0.9642], ["O", 0.4121, 0.3057, 0.8667], ["O", 0.963, 0.9596, 0.784], ["O", 0.8194, 0.3516, 0.902], ["O", 0.5899, 0.7936, 0.7073], ["O", 0.4986, 0.0059, 0.6527], ["O", 0.3279, 0.6576, 0.9628], ["O", 0.9838, 0.9785, 0.6532], ["O", 0.667, 0.358, 0.6532], ["O", 0.3482, 0.1951, 0.6516], ["Ho", 0.9074, 0.751, 0.8643], ["O", 0.8452, 0.5051, 0.7651], ["O", 0.3046, 0.8248, 0.9128], ["O", 0.2498, 0.7113, 0.73], ["O", 0.9483, 0.6752, 0.6981], ["O", 0.5026, 0.0069, 0.963], ["O", 0.8466, 0.3925, 0.8327], ["O", 0.8417, 0.096, 0.8457], ["O", 0.2326, 0.6268, 0.8352], ["O", 0.6591, 0.0401, 0.9068], ["O", 0.1919, 0.9224, 0.7063], ["O", 0.2188, 0.0895, 0.9063], ["O", 0.3404, 0.0196, 0.8513], ["O", 0.165, 0.8342, 0.9634], ["Ho", 0.2752, 0.799, 0.8655], ["Ti", 0.7574, 0.1397, 0.8092], ["O", 0.6623, 0.3353, 0.9611], ["O", 0.1662, 0.3249, 0.8487], ["O", 0.9542, 0.9649, 0.7104], ["O", 0.4514, 0.629, 0.9099], ["O", 0.3488, 0.6726, 0.654], ["Ti", 0.5689, 0.6515, 0.878], ["Ho", 0.5711, 0.9241, 0.7476], ["Ho", 0.437, 0.1151, 0.8049], ["O", 0.0622, 0.976, 0.853], ["O", 0.4895, 0.511, 0.9639], ["O", 0.1569, 0.3366, 0.9632], ["O", 0.6901, 0.2328, 0.7802], ["O", 0.4982, 0.582, 0.8404], ["Ho", 0.5014, 0.8359, 0.9336], ["O", 0.3063, 0.4682, 0.7965], ["O", 0.3858, 0.2572, 0.7048], ["O", 0.7623, 0.7247, 0.7535], ["Ti", 0.2639, 0.4967, 0.9335], ["Ti", 0.0308, 0.8774, 0.6869], ["Ti", 0.7166, 0.2289, 0.9314], ["O", 0.1455, 0.5119, 0.9083], ["O", 0.4779, 0.6841, 0.7598], ["O", 0.935, 0.2081, 0.7913], ["O", 0.6692, 0.8401, 0.9627]]}, "structure_after_r2scan": {"lattice_angstrom": [[9.228, 5.328, 0.0], [-9.228, 5.328, 0.0], [0.0, 0.0, 44.539]], "sites_fractional": [["Si", 0.9988, 0.4985, 0.6177], ["Si", 0.1623, 0.8325, 0.6155], ["Si", 0.9958, 0.9928, 0.6164], ["Si", 0.1654, 0.3286, 0.616], ["Si", 0.3354, 0.6669, 0.6158], ["Si", 0.3341, 0.1665, 0.6146], ["Si", 0.4983, 0.4976, 0.6127], ["Si", 0.6637, 0.8282, 0.6136], ["Si", 0.4992, 0.9993, 0.6164], ["Si", 0.668, 0.3352, 0.6161], ["Si", 0.8316, 0.6625, 0.6145], ["Si", 0.8302, 0.1635, 0.6172], ["C", 0.1674, 0.6659, 0.6028], ["C", 0.3316, 0.9984, 0.6018], ["C", 0.1638, 0.1621, 0.602], ["C", 0.3306, 0.4982, 0.6014], ["C", 0.4989, 0.8324, 0.6013], ["C", 0.5006, 0.3327, 0.6007], ["C", 0.6652, 0.6632, 0.6003], ["C", 0.8316, 0.9972, 0.6018], ["C", 0.6659, 0.1669, 0.6021], ["C", 0.8342, 0.4979, 0.6013], ["C", 0.997, 0.8301, 0.6008], ["C", 0.9994, 0.3314, 0.6032], ["Si", 0.1668, 0.6664, 0.5595], ["Si", 0.333, 0.9997, 0.5591], ["Si", 0.1656, 0.1654, 0.5591], ["Si", 0.3322, 0.4997, 0.5587], ["Si", 0.4995, 0.8334, 0.5588], ["Si", 0.5005, 0.3331, 0.5585], ["Si", 0.6666, 0.666, 0.5582], ["Si", 0.8332, 0.9997, 0.5591], ["Si", 0.6667, 0.167, 0.5595], ["Si", 0.8337, 0.4992, 0.559], ["Si", 0.9994, 0.8329, 0.5587], ["Si", 0.9997, 0.333, 0.5598], ["C", 0.1667, 0.5, 0.5447], ["C", 0.3333, 0.8333, 0.5447], ["C", 0.1667, 1.0, 0.5447], ["C", 0.3333, 0.3333, 0.5447], ["C", 0.5, 0.6667, 0.5447], ["C", 0.5, 0.1667, 0.5447], ["C", 0.6667, 0.5, 0.5447], ["C", 0.8333, 0.8333, 0.5447], ["C", 0.6667, 1.0, 0.5447], ["C", 0.8333, 0.3333, 0.5447], ["C", 0.0, 0.6667, 0.5447], ["C", 0.0, 0.1667, 0.5447], ["Si", 0.1667, 0.5, 0.5022], ["Si", 0.3333, 0.8333, 0.5022], ["Si", 0.1667, 1.0, 0.5022], ["Si", 0.3333, 0.3333, 0.5022], ["Si", 0.5, 0.6667, 0.5022], ["Si", 0.5, 0.1667, 0.5022], ["Si", 0.6667, 0.5, 0.5022], ["Si", 0.8333, 0.8333, 0.5022], ["Si", 0.6667, 1.0, 0.5022], ["Si", 0.8333, 0.3333, 0.5022], ["Si", 0.0, 0.6667, 0.5022], ["Si", 0.0, 0.1667, 0.5022], ["C", 0.1667, 0.6667, 0.4881], ["C", 0.3333, 0.0, 0.4881], ["C", 0.1667, 0.1667, 0.4881], ["C", 0.3333, 0.5, 0.4881], ["C", 0.5, 0.8333, 0.4881], ["C", 0.5, 0.3333, 0.4881], ["C", 0.6667, 0.6667, 0.4881], ["C", 0.8333, 0.0, 0.4881], ["C", 0.6667, 0.1667, 0.4881], ["C", 0.8333, 0.5, 0.4881], ["C", 0.0, 0.8333, 0.4881], ["C", 0.0, 0.3333, 0.4881], ["Si", 0.1667, 0.6667, 0.4457], ["Si", 0.3333, 0.0, 0.4457], ["Si", 0.1667, 0.1667, 0.4457], ["Si", 0.3333, 0.5, 0.4457], ["Si", 0.5, 0.8333, 0.4457], ["Si", 0.5, 0.3333, 0.4457], ["Si", 0.6667, 0.6667, 0.4457], ["Si", 0.8333, 0.0, 0.4457], ["Si", 0.6667, 0.1667, 0.4457], ["Si", 0.8333, 0.5, 0.4457], ["Si", 0.0, 0.8333, 0.4457], ["Si", 0.0, 0.3333, 0.4457], ["C", 1.0, 0.5, 0.4317], ["C", 0.1667, 0.8333, 0.4317], ["C", 0.0, 0.0, 0.4317], ["C", 0.1667, 0.3333, 0.4317], ["C", 0.3333, 0.6667, 0.4317], ["C", 0.3333, 0.1667, 0.4317], ["C", 0.5, 0.5, 0.4317], ["C", 0.6667, 0.8333, 0.4317], ["C", 0.5, 1.0, 0.4317], ["C", 0.6667, 0.3333, 0.4317], ["C", 0.8333, 0.6667, 0.4317], ["C", 0.8333, 0.1667, 0.4317], ["Si", 1.0, 0.5, 0.3892], ["Si", 0.1667, 0.8333, 0.3892], ["Si", 0.0, 0.0, 0.3892], ["Si", 0.1667, 0.3333, 0.3892], ["Si", 0.3333, 0.6667, 0.3892], ["Si", 0.3333, 0.1667, 0.3892], ["Si", 0.5, 0.5, 0.3892], ["Si", 0.6667, 0.8333, 0.3892], ["Si", 0.5, 1.0, 0.3892], ["Si", 0.6667, 0.3333, 0.3892], ["Si", 0.8333, 0.6667, 0.3892], ["Si", 0.8333, 0.1667, 0.3892], ["C", 0.1667, 0.6667, 0.375], ["C", 0.3333, 0.0, 0.375], ["C", 0.1667, 0.1667, 0.375], ["C", 0.3333, 0.5, 0.375], ["C", 0.5, 0.8333, 0.375], ["C", 0.5, 0.3333, 0.375], ["C", 0.6667, 0.6667, 0.375], ["C", 0.8333, 0.0, 0.375], ["C", 0.6667, 0.1667, 0.375], ["C", 0.8333, 0.5, 0.375], ["C", 0.0, 0.8333, 0.375], ["C", 0.0, 0.3333, 0.375], ["H", 0.1667, 0.6667, 0.351], ["H", 0.3333, 0.0, 0.351], ["H", 0.1667, 0.1667, 0.351], ["H", 0.3333, 0.5, 0.351], ["H", 0.5, 0.8333, 0.351], ["H", 0.5, 0.3333, 0.351], ["H", 0.6667, 0.6667, 0.351], ["H", 0.8333, 0.0, 0.351], ["H", 0.6667, 0.1667, 0.351], ["H", 0.8333, 0.5, 0.351], ["H", 0.0, 0.8333, 0.351], ["H", 0.0, 0.3333, 0.351], ["Si", 0.9994, 0.5015, 0.9988], ["Si", 0.1669, 0.8333, 0.9998], ["Si", 0.0067, 0.0035, 0.0009], ["Si", 0.1647, 0.3338, 0.0005], ["Si", 0.3316, 0.6644, 0.0002], ["Si", 0.336, 0.1732, 0.9999], ["Si", 0.4986, 0.503, 0.0003], ["Si", 0.6706, 0.8343, 1.0], ["Si", 0.5034, 0.0021, 0.0003], ["Si", 0.6693, 0.3355, 0.999], ["Si", 0.8323, 0.6682, 0.9986], ["Si", 0.8325, 0.1697, 0.9986], ["C", 0.1674, 0.6675, 0.0139], ["C", 0.3351, 0.0032, 0.0131], ["C", 0.1696, 0.1705, 0.0145], ["C", 0.3312, 0.4996, 0.0145], ["C", 0.501, 0.8333, 0.0133], ["C", 0.5031, 0.3369, 0.0135], ["C", 0.6665, 0.6677, 0.0142], ["C", 0.8367, 0.0035, 0.013], ["C", 0.6675, 0.1686, 0.0139], ["C", 0.8333, 0.5017, 0.0133], ["C", 0.001, 0.834, 0.0139], ["C", 0.999, 0.334, 0.0134], ["Si", 0.1665, 0.6665, 0.0562], ["Si", 0.3336, 0.0007, 0.0561], ["Si", 0.1673, 0.1674, 0.0568], ["Si", 0.3326, 0.4998, 0.0567], ["Si", 0.4999, 0.8329, 0.0562], ["Si", 0.501, 0.334, 0.0562], ["Si", 0.6667, 0.6666, 0.0563], ["Si", 0.834, 0.0008, 0.056], ["Si", 0.667, 0.1674, 0.0563], ["Si", 0.833, 0.5002, 0.0559], ["Si", 0.9999, 0.8329, 0.0563], ["Si", 0.9995, 0.3333, 0.0561], ["C", 0.1667, 0.5, 0.0705], ["C", 0.3333, 0.8333, 0.0705], ["C", 0.1667, 1.0, 0.0705], ["C", 0.3333, 0.3333, 0.0705], ["C", 0.5, 0.6667, 0.0705], ["C", 0.5, 0.1667, 0.0705], ["C", 0.6667, 0.5, 0.0705], ["C", 0.8333, 0.8333, 0.0705], ["C", 0.6667, 1.0, 0.0705], ["C", 0.8333, 0.3333, 0.0705], ["C", 0.0, 0.6667, 0.0705], ["C", 0.0, 0.1667, 0.0705], ["Si", 0.1667, 0.5, 0.1131], ["Si", 0.3333, 0.8333, 0.1131], ["Si", 0.1667, 1.0, 0.1131], ["Si", 0.3333, 0.3333, 0.1131], ["Si", 0.5, 0.6667, 0.1131], ["Si", 0.5, 0.1667, 0.1131], ["Si", 0.6667, 0.5, 0.1131], ["Si", 0.8333, 0.8333, 0.1131], ["Si", 0.6667, 1.0, 0.1131], ["Si", 0.8333, 0.3333, 0.1131], ["Si", 0.0, 0.6667, 0.1131], ["Si", 0.0, 0.1667, 0.1131], ["C", 0.1667, 0.6667, 0.1272], ["C", 0.3333, 0.0, 0.1272], ["C", 0.1667, 0.1667, 0.1272], ["C", 0.3333, 0.5, 0.1272], ["C", 0.5, 0.8333, 0.1272], ["C", 0.5, 0.3333, 0.1272], ["C", 0.6667, 0.6667, 0.1272], ["C", 0.8333, 0.0, 0.1272], ["C", 0.6667, 0.1667, 0.1272], ["C", 0.8333, 0.5, 0.1272], ["C", 0.0, 0.8333, 0.1272], ["C", 0.0, 0.3333, 0.1272], ["Si", 0.1667, 0.6667, 0.1696], ["Si", 0.3333, 0.0, 0.1696], ["Si", 0.1667, 0.1667, 0.1696], ["Si", 0.3333, 0.5, 0.1696], ["Si", 0.5, 0.8333, 0.1696], ["Si", 0.5, 0.3333, 0.1696], ["Si", 0.6667, 0.6667, 0.1696], ["Si", 0.8333, 0.0, 0.1696], ["Si", 0.6667, 0.1667, 0.1696], ["Si", 0.8333, 0.5, 0.1696], ["Si", 0.0, 0.8333, 0.1696], ["Si", 0.0, 0.3333, 0.1696], ["C", 1.0, 0.5, 0.1836], ["C", 0.1667, 0.8333, 0.1836], ["C", 0.0, 0.0, 0.1836], ["C", 0.1667, 0.3333, 0.1836], ["C", 0.3333, 0.6667, 0.1836], ["C", 0.3333, 0.1667, 0.1836], ["C", 0.5, 0.5, 0.1836], ["C", 0.6667, 0.8333, 0.1836], ["C", 0.5, 1.0, 0.1836], ["C", 0.6667, 0.3333, 0.1836], ["C", 0.8333, 0.6667, 0.1836], ["C", 0.8333, 0.1667, 0.1836], ["Si", 1.0, 0.5, 0.2261], ["Si", 0.1667, 0.8333, 0.2261], ["Si", 0.0, 0.0, 0.2261], ["Si", 0.1667, 0.3333, 0.2261], ["Si", 0.3333, 0.6667, 0.2261], ["Si", 0.3333, 0.1667, 0.2261], ["Si", 0.5, 0.5, 0.2261], ["Si", 0.6667, 0.8333, 0.2261], ["Si", 0.5, 1.0, 0.2261], ["Si", 0.6667, 0.3333, 0.2261], ["Si", 0.8333, 0.6667, 0.2261], ["Si", 0.8333, 0.1667, 0.2261], ["C", 0.1667, 0.6667, 0.2403], ["C", 0.3333, 0.0, 0.2403], ["C", 0.1667, 0.1667, 0.2403], ["C", 0.3333, 0.5, 0.2403], ["C", 0.5, 0.8333, 0.2403], ["C", 0.5, 0.3333, 0.2403], ["C", 0.6667, 0.6667, 0.2403], ["C", 0.8333, 0.0, 0.2403], ["C", 0.6667, 0.1667, 0.2403], ["C", 0.8333, 0.5, 0.2403], ["C", 0.0, 0.8333, 0.2403], ["C", 0.0, 0.3333, 0.2403], ["H", 0.1667, 0.6667, 0.2643], ["H", 0.3333, 0.0, 0.2643], ["H", 0.1667, 0.1667, 0.2643], ["H", 0.3333, 0.5, 0.2643], ["H", 0.5, 0.8333, 0.2643], ["H", 0.5, 0.3333, 0.2643], ["H", 0.6667, 0.6667, 0.2643], ["H", 0.8333, 0.0, 0.2643], ["H", 0.6667, 0.1667, 0.2643], ["H", 0.8333, 0.5, 0.2643], ["H", 0.0, 0.8333, 0.2643], ["H", 0.0, 0.3333, 0.2643], ["O", 0.2074, 0.267, 0.7434], ["O", 0.8241, 0.1508, 0.6533], ["Ho", 0.9815, 0.111, 0.7471], ["Ho", 0.5256, 0.1507, 0.6859], ["O", 0.5209, 0.4273, 0.7552], ["Ho", 0.0424, 0.1045, 0.8218], ["O", 0.6022, 0.3342, 0.8165], ["Ti", 0.8165, 0.2897, 0.7422], ["O", 0.7817, 0.0853, 0.7264], ["O", 0.6675, 0.5308, 0.8873], ["O", 0.0066, 0.3497, 0.7375], ["Ti", 0.5027, 0.6607, 0.6769], ["O", 0.0692, 0.6522, 0.8739], ["O", 0.0005, 0.508, 0.6542], ["O", 0.5218, 0.8087, 0.859], ["O", 0.9917, 0.1008, 0.9128], ["O", 0.65, 0.8053, 0.6506], ["O", 0.3716, 0.5009, 0.702], ["O", 0.8231, 0.6541, 0.6511], ["Ti", 0.6926, 0.9717, 0.8696], ["O", 0.8663, 0.6613, 0.8135], ["O", 0.9761, 0.7774, 0.9108], ["O", 0.7495, 0.8202, 0.8828], ["O", 0.3863, 0.8721, 0.7795], ["O", 0.8202, 0.1773, 0.9617], ["Ho", 0.1647, 0.6767, 0.6824], ["O", 0.5455, 0.1977, 0.9121], ["Ho", 0.6429, 0.292, 0.8665], ["Ho", 0.343, 0.0138, 0.9359], ["Ti", 0.9367, 0.7768, 0.7782], ["O", 0.6311, 0.0966, 0.8408], ["O", 0.3365, 0.1839, 0.9626], ["O", 0.486, 0.4954, 0.6508], ["Ho", 0.0779, 0.6585, 0.9281], ["O", 0.0002, 0.5041, 0.9629], ["O", 0.0945, 0.7858, 0.7641], ["O", 0.1474, 0.8301, 0.6521], ["Ti", 0.7816, 0.5173, 0.6821], ["Ti", 0.6009, 0.6063, 0.7378], ["O", 0.3404, 0.0878, 0.761], ["O", 0.7387, 0.3364, 0.7101], ["O", 0.187, 0.3234, 0.6534], ["Ti", 0.2791, 0.8696, 0.7447], ["O", 0.283, 0.1804, 0.816], ["Ho", 0.4449, 0.6891, 0.81], ["Ho", 0.5323, 0.3921, 0.9303], ["O", 0.8293, 0.6786, 0.9625], ["O", 0.3066, 0.3431, 0.9168], ["Ho", 0.8616, 0.8604, 0.9334], ["Ti", 0.3445, 0.3695, 0.8294], ["Ho", 0.2479, 0.4921, 0.748], ["Ti", 0.2652, 0.1014, 0.8646], ["Ti", 0.368, 0.2523, 0.7445], ["O", 0.6586, 0.9028, 0.7966], ["Ti", 0.7896, 0.4582, 0.807], ["Ti", 0.3416, 0.3393, 0.6737], ["Ho", 0.801, 0.9828, 0.6816], ["O", 0.6522, 0.5597, 0.6993], ["Ti", 0.1455, 0.1669, 0.9334], ["O", 0.458, 0.9825, 0.7215], ["Ho", 0.0652, 0.4479, 0.8625], ["O", 0.0289, 0.0154, 0.964], ["O", 0.4206, 0.2881, 0.8643], ["O", 0.988, 0.9633, 0.782], ["O", 0.8266, 0.334, 0.9017], ["O", 0.6022, 0.7835, 0.7072], ["O", 0.4966, 0.9988, 0.6525], ["O", 0.332, 0.6532, 0.9626], ["O", 0.9829, 0.9745, 0.6533], ["O", 0.6684, 0.3491, 0.6533], ["O", 0.3516, 0.1904, 0.6515], ["Ho", 0.926, 0.739, 0.8659], ["O", 0.8404, 0.4312, 0.7704], ["O", 0.3204, 0.8234, 0.9126], ["O", 0.2478, 0.69, 0.7288], ["O", 0.9545, 0.6631, 0.6987], ["O", 0.5103, 0.0009, 0.9629], ["O", 0.861, 0.4056, 0.8384], ["O", 0.848, 0.066, 0.8449], ["O", 0.2476, 0.6141, 0.8363], ["O", 0.6677, 0.0261, 0.9068], ["O", 0.1896, 0.9045, 0.7066], ["O", 0.2259, 0.0744, 0.9052], ["O", 0.3534, 0.0067, 0.8498], ["O", 0.1744, 0.8351, 0.963], ["Ho", 0.3007, 0.7935, 0.8652], ["Ti", 0.746, 0.0889, 0.8076], ["O", 0.6654, 0.3287, 0.9614], ["O", 0.1723, 0.3119, 0.8479], ["O", 0.9561, 0.9534, 0.7102], ["O", 0.474, 0.6238, 0.9109], ["O", 0.3491, 0.6689, 0.6543], ["Ti", 0.5812, 0.6394, 0.8778], ["Ho", 0.5793, 0.9133, 0.7488], ["Ho", 0.4497, 0.098, 0.8034], ["O", 0.071, 0.9614, 0.8518], ["O", 0.4842, 0.5017, 0.9638], ["O", 0.1645, 0.3303, 0.9627], ["O", 0.661, 0.1423, 0.7757], ["O", 0.5062, 0.5623, 0.8403], ["Ho", 0.5103, 0.8281, 0.9346], ["O", 0.3132, 0.4543, 0.7955], ["O", 0.3983, 0.2492, 0.7045], ["O", 0.7743, 0.7062, 0.754], ["Ti", 0.2857, 0.4865, 0.9345], ["Ti", 0.0312, 0.8637, 0.6864], ["Ti", 0.7234, 0.2185, 0.9317], ["O", 0.1681, 0.5055, 0.9088], ["O", 0.4847, 0.6682, 0.7584], ["O", 0.9282, 0.1786, 0.7903], ["O", 0.678, 0.8387, 0.963]]}, "definitions": "The barrier for holes is the channel's valence edge less the insulator's, and that for electrons is the insulator's conduction edge less the channel's. By our own rule, the glass's valence edge passes over one filled level for every 20 anions, which in oxides usually puts it 0.2 to 0.7 eV under the highest, and with nitrogen can put it further. Its conduction edge passes over up to as many empty levels that are spread over fewer than ten atoms.", "run_times": ["r²SCAN and HSE06 on the channel's crystal in our DFT code (8 atoms): 8 s on 16 vCPUs (Intel Xeon).", "melt, quench and vibrations of the glass with PET-MAD, 6 runs (99 atoms): 982 to 1,122 s each on 4 vCPUs (Intel Xeon).", "r²SCAN relaxation of the glass in our DFT code, 6 runs (99 atoms): 205 to 442 s each on 16 vCPUs (AMD EPYC, Intel Xeon).", "levels of the glass in our DFT code, once with HSE06 and twice with dielectric-dependent PBE0, 6 runs (99 atoms): 241 to 452 s each on 16 vCPUs (AMD EPYC).", "melt and quench of the insulator on the channel with PET-MAD, 10 runs (279 atoms): 628 to 1,791 s each on 16 vCPUs (AMD EPYC, Intel Xeon).", "r²SCAN relaxation of the stack in our DFT code, 10 runs (375 atoms): 253 to 463 s each on 16 vCPUs (AMD EPYC, Intel Xeon)."]}